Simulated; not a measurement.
{"material": "amorphous C₈₀H₁₅B₅ at 1.950 g/cm³", "family": "covalent amorphous films", "design": {"base": "C", "second": "B", "second_percent": 5, "third": "H", "third_percent": 15, "fourth": null, "fourth_percent": 0, "packing": 63}, "nominal_atomic_percent": {"B": 5.0, "C": 80.0, "H": 15.0}, "method": "One cell of this glass, which learned potentials quenched from the melt and DFT then relaxed. One cell's values scatter about the glass's. Springs hindered gas molecules from forming while it was hot, and where there is Si they also hinder any O from bonding to C or H. The density is an input. So fast a quench leaves far more dangling bonds than a real film has, and the composition may really crystallise or unmix. VASP then calculated the cells in r²SCAN+rVV10 at one k-point, without spin. A cell counts as relaxed if no force is over 0.15 eV/Å. A learned potential proposes how the ions follow a strain or a field, and directions in which it slides are pinned. That can leave one cell's modulus a fifth too high. The moduli are Voigt's averages, an upper bound. Neighbours are counted within 0.4 Å of the sum of their covalent radii but not across four-membered rings, and their means are over the atoms other than hydrogen. The mean bond length averages each kind of bond's median, and leaves out bonds to hydrogen. The formation energy is from the elements' crystals and molecules, whose runs had their own cutoff and k-meshes, with no correction. The electrons' responses are plain r²SCAN's. The spectrum is of independent electrons on a finer mesh, with the empty bands raised by HSE06's shift. The index is at 633 nm, from ε∞ in a finite field, with that spectrum's dispersion. A defect's absorption can pull a cell's index below √ε∞.", "check_against_measurements": {"summary": "Against measurements on deposited films, at their measured densities, this method's mean error, and its root-mean-square error in a change, were: Young's modulus 15% high and 31% (9 cases, and 4 with no value); index 31% high and 76% (10 cases, and 7 with no value); dielectric constant κ 4% low and 23% (13 cases, and 1 with no value). Over amorphous materials of all sorts, they were 1% high and 2% for 50 bond lengths, and 1% high and 13% for 53 coordination numbers. The index did no better than predicting no change. No formation energy or thermal conductivity was compared.", "properties": {"Young's modulus": {"bar": "missed, with an error in a change of 31%, against a bar of 22% and 143% for predicting no change", "least_change_taken_as_resolved": "37%"}, "dielectric constant κ": {"bar": "missed, with an error in a change of 23%, against a bar of 15% and 40% for predicting no change", "least_change_taken_as_resolved": "27%"}, "mean bond length": {"bar": "missed, with an error in a change of 2.7% among films, against a bar of 2% and 22% for predicting no change", "least_change_taken_as_resolved": "4%"}, "mean coordination number": {"bar": "missed, with an error in a change of 13% (15% among films), against a bar of 10% and 69% for predicting no change", "least_change_taken_as_resolved": "17%"}}, "failed": {"refractive index": "an error in a change of 76%, against a bar of 3.5% and 18% for predicting no change"}}, "atoms_in_the_cell": {"B": 5, "C": 89, "H": 17}, "density_g_per_cm3": 1.95, "youngs_modulus_gpa": 207.152, "mean_coordination": 3.117, "mean_bond_length_angstrom": 1.451, "formation_energy_ev_per_atom": 0.36, "pressure_gpa": 2.746, "bulk_modulus_gpa": 141.906, "shear_modulus_gpa": 82.419, "hse06_gap_between_levels_at_gamma_ev": 0.276, "failures": ["It gave no response to a field. Its gap in r²SCAN is under 0.25 eV, which is too narrow for a finite field."], "structure_from_the_learned_potential": {"cubic_cell_side_angstrom": 9.902, "positions_angstrom": {"B": [[4.957, 7.11, 5.819], [2.085, 5.543, 3.379], [7.058, 3.696, 9.66], [7.864, 8.436, 4.017], [6.258, 4.849, 4.532]], "C": [[0.362, 4.852, 7.203], [5.099, 4.662, 8.023], [8.501, 3.645, 5.521], [4.677, 9.4, 7.153], [2.099, 7.449, 5.037], [4.893, 8.161, 1.23], [2.075, 1.752, 5.338], [8.744, 6.964, 7.259], [0.159, 9.519, 0.046], [2.368, 0.356, 7.5], [9.042, 3.891, 1.368], [7.574, 5.818, 1.42], [8.164, 4.931, 6.043], [1.707, 8.299, 3.812], [8.324, 0.729, 5.324], [4.5, 6.423, 9.41], [8.172, 3.337, 4.2], [0.358, 4.583, 1.93], [4.329, 1.342, 4.286], [2.608, 7.922, 0.284], [2.537, 8.372, 2.747], [8.427, 2.966, 9.197], [9.783, 7.492, 8.068], [6.937, 5.484, 5.697], [1.372, 2.542, 7.629], [0.333, 8.706, 3.865], [9.309, 6.484, 3.208], [3.515, 2.081, 5.031], [3.806, 0.436, 7.767], [1.902, 1.608, 6.812], [0.584, 0.586, 2.165], [4.006, 5.468, 8.36], [6.471, 6.719, 6.187], [4.152, 6.15, 4.825], [7.11, 4.008, 3.643], [8.827, 2.32, 3.433], [9.562, 1.417, 1.368], [9.311, 0.869, 0.088], [2.711, 3.785, 1.489], [8.072, 6.518, 2.522], [7.64, 4.359, 1.206], [9.025, 1.055, 4.059], [3.169, 2.327, 9.387], [4.173, 8.315, 6.338], [7.14, 8.93, 6.575], [6.063, 9.68, 7.275], [6.015, 2.444, 0.148], [4.964, 3.082, 0.971], [3.04, 4.443, 2.733], [1.621, 7.731, 9.233], [0.344, 3.431, 7.08], [1.929, 9.171, 6.651], [1.83, 2.649, 8.99], [9.824, 0.129, 3.444], [6.119, 7.634, 1.61], [5.345, 3.873, 2.067], [2.821, 6.299, 4.507], [2.088, 8.662, 1.407], [8.55, 1.46, 6.511], [7.448, 7.51, 6.827], [8.624, 1.585, 8.979], [3.598, 3.019, 0.66], [9.071, 5.582, 6.883], [4.451, 4.518, 2.971], [6.502, 0.855, 8.015], [0.386, 8.47, 9.092], [7.054, 7.613, 2.88], [5.814, 6.035, 9.668], [0.984, 9.452, 1.206], [2.776, 8.32, 6.046], [1.406, 3.908, 1.178], [6.281, 4.924, 8.81], [5.591, 1.601, 8.898], [1.476, 5.557, 7.775], [0.954, 3.323, 9.891], [9.064, 2.518, 2.078], [9.479, 3.498, 9.9], [7.671, 9.402, 5.336], [4.913, 5.208, 4.081], [4.0, 7.484, 0.3], [6.525, 6.533, 0.836], [4.196, 1.464, 8.657], [9.263, 7.744, 3.959], [2.794, 5.088, 7.754], [9.237, 2.792, 6.368], [6.727, 3.985, 2.314], [0.552, 5.585, 2.88], [1.108, 6.79, 8.26], [7.957, 1.119, 7.776]], "H": [[5.355, 1.646, 4.116], [4.0, 0.409, 3.845], [1.829, 0.333, 8.45], [3.893, 3.003, 5.461], [1.799, 0.843, 4.811], [6.673, 1.847, 0.796], [3.496, 7.895, 2.879], [2.628, 3.794, 3.57], [0.872, 9.146, 6.409], [1.144, 7.126, 5.464], [6.366, 7.116, 3.611], [1.459, 1.196, 2.454], [2.929, 4.23, 7.11], [1.429, 2.56, 4.987], [5.032, 3.893, 7.269], [4.527, 9.073, 1.677], [7.117, 5.253, 8.19]]}}, "structure_relaxed_by_dft": {"cubic_cell_side_angstrom": 9.902, "positions_angstrom": {"B": [[4.952, 7.1, 5.817], [2.074, 5.544, 3.373], [7.089, 3.69, 9.603], [7.849, 8.428, 3.952], [6.275, 4.884, 4.475]], "C": [[0.334, 4.832, 7.21], [5.073, 4.624, 8.004], [8.477, 3.624, 5.526], [4.66, 9.397, 7.131], [2.073, 7.419, 5.065], [4.883, 8.146, 1.198], [2.112, 1.712, 5.306], [8.701, 6.933, 7.313], [0.158, 9.526, 0.081], [2.358, 0.34, 7.514], [9.076, 3.891, 1.352], [7.588, 5.813, 1.358], [8.156, 4.91, 6.052], [1.719, 8.282, 3.839], [8.223, 0.703, 5.32], [4.483, 6.393, 9.384], [8.153, 3.341, 4.191], [0.382, 4.602, 1.904], [4.467, 1.468, 4.441], [2.597, 7.911, 0.303], [2.549, 8.358, 2.773], [8.483, 2.985, 9.154], [9.741, 7.442, 8.143], [6.932, 5.465, 5.671], [1.363, 2.523, 7.595], [0.346, 8.71, 3.895], [9.31, 6.487, 3.177], [3.523, 2.186, 5.046], [3.793, 0.419, 7.774], [1.887, 1.578, 6.782], [0.586, 0.594, 2.214], [3.992, 5.436, 8.348], [6.444, 6.674, 6.209], [4.154, 6.163, 4.803], [7.125, 4.029, 3.596], [8.823, 2.326, 3.45], [9.55, 1.408, 1.396], [9.329, 0.883, 0.102], [2.745, 3.83, 1.442], [8.094, 6.531, 2.453], [7.677, 4.347, 1.137], [8.989, 1.046, 4.095], [3.188, 2.333, 9.364], [4.155, 8.294, 6.342], [7.031, 8.839, 6.467], [6.035, 9.638, 7.24], [6.044, 2.438, 0.123], [4.99, 3.11, 0.935], [3.067, 4.496, 2.678], [1.56, 7.682, 9.314], [0.329, 3.415, 7.069], [1.898, 9.135, 6.699], [1.856, 2.655, 8.952], [9.846, 0.152, 3.516], [6.12, 7.63, 1.559], [5.375, 3.924, 2.015], [2.8, 6.268, 4.526], [2.109, 8.688, 1.433], [8.475, 1.43, 6.541], [7.42, 7.466, 6.865], [8.641, 1.615, 8.962], [3.623, 3.049, 0.631], [9.034, 5.557, 6.923], [4.474, 4.573, 2.921], [6.511, 0.745, 8.07], [0.332, 8.42, 9.186], [7.063, 7.641, 2.797], [5.804, 6.012, 9.625], [1.004, 9.469, 1.248], [2.743, 8.286, 6.084], [1.436, 3.951, 1.134], [6.272, 4.891, 8.781], [5.601, 1.526, 8.932], [1.46, 5.544, 7.765], [0.994, 3.355, 9.851], [9.096, 2.534, 2.095], [9.524, 3.503, 9.892], [7.587, 9.35, 5.253], [4.93, 5.264, 4.023], [3.981, 7.464, 0.283], [6.524, 6.52, 0.792], [4.201, 1.441, 8.666], [9.254, 7.763, 3.916], [2.768, 5.077, 7.729], [9.189, 2.76, 6.386], [6.762, 4.013, 2.256], [0.562, 5.592, 2.872], [1.061, 6.749, 8.314], [7.911, 1.118, 7.824]], "H": [[5.462, 1.872, 4.279], [4.277, 0.45, 4.109], [1.826, 0.352, 8.472], [3.759, 3.195, 5.385], [1.966, 0.764, 4.789], [6.7, 1.864, 0.798], [3.497, 7.854, 2.886], [2.642, 3.851, 3.519], [0.832, 9.102, 6.487], [1.109, 7.1, 5.477], [6.401, 7.118, 3.537], [1.453, 1.23, 2.491], [2.901, 4.234, 7.061], [1.402, 2.441, 4.896], [5.009, 3.866, 7.23], [4.514, 9.05, 1.666], [7.099, 5.223, 8.143]]}}, "run_times": ["melt and quenches on learned NEPs in LAMMPS, and an anneal on PET-MAD-S 1.6, 6 runs (110 to 111 atoms): 5,771 to 8,808 s each on 4 vCPUs (AMD EPYC).", "r²SCAN+rVV10 relaxation in VASP, 6 runs (110 to 111 atoms): 288 to 899 s each on 16 vCPUs (AMD EPYC, Intel Xeon).", "a step, with no result, 4 runs: 28 to 3,616 s each on 16 vCPUs (Intel Xeon).", "r²SCAN+rVV10 elastic constants in VASP, 6 runs (110 to 111 atoms): 488 to 1,002 s each on 16 vCPUs (AMD EPYC, Intel Xeon).", "HSE06 levels in VASP, 4 runs (110 to 111 atoms): 55 to 157 s each on 16 vCPUs (AMD EPYC, Intel Xeon).", "r²SCAN optical spectrum in VASP, 4 runs (110 to 111 atoms): 176 to 349 s each on 16 vCPUs (AMD EPYC, Intel Xeon)."]}